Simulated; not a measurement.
{"formula": "MnGa2AsO8", "space_group": "Cmmm", "property": "magnetic moments under pressure", "method": {"name": "r²SCAN+U (U = 1.7 eV on Mn), from cells of slightly less and more volume with the shape and atoms relaxed, at 0 K", "program": "dft", "known_error": "In our tests of r²SCAN on three strongly magnetic metals, the net moment's fall with pressure was within 12% of the measured one in two of them, but three times too small in YFe₂, and in 29 crystals whose d ln m/d ln V was 1 or more, another meta-GGA found no magnetic order in half, and typically differed by a factor of two in the rest."}, "notes": ["The remaining notes are on the crystal's structure and ground state.", "r²SCAN+U can choose the wrong magnetic order, or give one to a crystal that really has none."], "caution": "The crystal's structure or ground state is in some doubt; see the notes after the results.", "structure": {"cell": {"a": 6.196, "b": 6.443, "c": 5.8}, "sites": [["Mn", "2a", 0, 0, 0], ["Ga", "4l", 0, 0.5, 0.2511], ["As", "2d", 0, 0, 0.5], ["O", "4g", 0.2987, 0, 0], ["O", "4h", 0.2936, 0, 0.5], ["O", "8n", 0, 0.1857, 0.2581]], "relaxed_in": "r²SCAN+U (U = 1.7 eV on Mn)", "starting_structure": "a calculated one from the Alexandria database"}, "values": {"log_moment_slope_with_log_volume": 1.0, "hydrostatic_bulk_modulus_GPa": 202}, "ground_state": {"method": "r²SCAN+U", "program": "dft", "energy_above_hull_meV_per_atom": 93, "magnetic_order": "ferromagnetic"}, "notes_on_the_results": {"notes": ["With 2% less and more volume (steps of 0.02 in ln V), and the shape and atoms relaxed, in the same magnetic order, the pressure changes by +4.29 and −3.77 GPa, which is a bulk modulus of 202 GPa. Each 1% of volume changes a by 0.29%, b by 0.54% and c by 0.17%.", "The integral of the spin density's size, which is 0.31 μB per atom, changes by −1.74% when squeezed and by +2.25% when stretched, so d ln m/d ln V is 1.00. The net moment changes by −0.004 and −0.012 μB per formula unit.", "The remaining notes are on the crystal's structure and ground state.", "The ground state's Fermi level lies about 0.6 eV below a gap of about 1.5 eV, with 1 hole between them for every 12 atoms.", "The crystal comes out as a metal with its U, which suits insulators: a U favours moments, and an order of charges or orbitals that would open a gap can be missed."]}, "run_times": {"this_property": ["r²SCAN+U relaxation in a fixed cell, 6 runs (12 atoms, 768 k-points, spin-polarised): from 34 s (3 steps) to 62 s (4 steps) on 16 vCPUs (Intel Xeon), summing to 4.7 min."]}}